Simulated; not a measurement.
{"formula": "Ti6GaSn", "space_group": "Pm-3", "property": "Mössbauer parameters", "of": {"nucleus": "119Sn"}, "method": {"name": "r²SCAN", "program": "dft", "known_error": "In our tests its isomer shifts missed 27 measured ones by 0.12 mm/s on average, and its splittings were typically a quarter off, and too large for tin(II)."}, "notes": ["The parameters are for atoms at rest. Velocities are for the γ ray of 23.87 keV.", "The hyperfine field rests on the calculated magnetic order, leaves out its orbital and dipolar parts, and isn't given as a value. At Sb in Pd₂MnSb it was 15% too large (Phys. Rev. C 13, OSTI 7362589).", "The isomer shift is against CaSnO₃ or SnO₂, from the density at the nucleus by a straight line that is fitted to the measured shifts of 27 sites. How well it ranks similar crystals hasn't been tested.", "The values leave out spin–orbit coupling.", "The remaining notes are on the crystal's structure and ground state.", "r²SCAN can give a metal moments that are too large, or that the real one lacks, and can choose the wrong order."], "caution": "The crystal's structure or ground state is in some doubt; see the notes after the results.", "structure": {"cell": {"a": 5.19}, "sites": [["Ti", "6f", 0.2439, 0, 0.5], ["Ga", "1a", 0, 0, 0], ["Sn", "1b", 0.5, 0.5, 0.5]], "relaxed_in": "r²SCAN", "starting_structure": "a calculated one from the Open Quantum Materials Database"}, "values": {"sites": {"Sn": {"isomer_shift_mm_per_s": 1.5, "quadrupole_splitting_mm_per_s": 0, "contact_hyperfine_field_T": null}}}, "ground_state": {"method": "r²SCAN", "program": "dft", "energy_above_hull_meV_per_atom": 26, "magnetic_order": "ferromagnetic", "kind_of_order_is_decided_in_this_method": false}, "notes_on_the_results": {"notes": ["At Sn the calculation gives a contact hyperfine field of −31.1 T, counted as positive along the crystal's net spin moment.", "By Löwdin's projections, Sn's valence shell holds 1.36 s and 3.48 p electrons. These counts move charge from anions to cations, so they compare only between sites with like neighbours, and to about 0.03 electron. In a few test crystals an s electron was worth about +3.6 mm/s of shift, and a p electron −0.4.", "The remaining notes are on the crystal's structure and ground state.", "The magnetic order is undecided, since the lowest states are too close to rank with confidence."]}, "run_times": {"this_property": ["r²SCAN single point with electric field gradients, 4 runs (8 atoms, spin-polarised): from 19 s (1,372 k-points) to 57 s (2,662 k-points) on 16 vCPUs (Intel Xeon), summing to 2.5 min.", "r²SCAN single point, 2 runs (8 atoms, 864 k-points, spin-polarised): 67 to 74 s each on 4 vCPUs (Intel Xeon).", "Together these used 49 vCPU-minutes."]}}